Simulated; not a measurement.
{"material": "Fm-3m NiSi₂(110) on P6/mmm TiB₂(0001)", "family": "joints between two conductors", "design": {"substrate": "TiB2", "film": "NiSi2", "fit": 1}, "method": "One abrupt interface between two stoichiometric slabs in vacuum, at 0 K, with the film strained to the substrate. Indices are on the axes of each space group's standard setting. Each crystal was relaxed beforehand in r²SCAN+rVV10 in VASP. The learned potential PET-MAD ranked its faces and endings, and with D3 chose the arrangement, and but for magnetic metals and some other magnets set the film's thinning and inner displacements and each slab's far face, which DFT holds as they are. r²SCAN+rVV10 in our DFT code (PAW, 480 eV, dipole correction) relaxed up to 6 Å on each side of the interface, and the same atoms of each slab alone, for up to three pairs of endings. The values are those of the pair with the highest work of separation less the cost of its two cuts, which is the potential's less what the bare slabs gain in DFT.", "check_against_measurements": {"summary": "The works were compared with published values for 30 pairs. The 6 pairs of solid elements, whose values rest on estimated surface energies, were 0.27 J/m² off (root mean square), but the 24 of a metal on a carbide, nitride or boride, mostly measured as liquid drops and then raised by 28% (the median by which the solid metals' calculated surface energies exceed their liquids' measured surface tensions), were 1.3 J/m² too high on average, and their differences hardly beat predicting none (1.15 against 1.26 J/m²). The work functions of 41 faces, nearly all of elements, were 0.31 eV off, and 0.11 eV too low on average. Works between other compounds, and the distance, are unchecked. About a fifth of the library was added after this comparison: most of its magnets, ordered alloys and semimetals, every crystal of over 24 atoms, and those with Pr, Nd or a noble gas.", "properties": {"work of separation": {"bar": "missed, with an error in a change of 1.18 J/m², against a bar of 0.45 and 1.44 for predicting no change", "least_change_taken_as_resolved": "1.45 J/m²"}, "contact potential": {"bar": "missed, with an error in a change of 0.41 eV, against a bar of 0.30 and 0.82 for predicting no change", "least_change_taken_as_resolved": "0.45 eV"}}}, "warnings": ["Nothing tests how far the two crystals would react in time, or whether this interface could be grown. Other faces, endings or oxygen contents can give very different values."], "substrate": {"formula": "TiB2", "space_group": "P6/mmm", "lattice_lengths_A": [3.026, 3.026, 3.219], "face": "(0001)", "cells_in_the_ending": 1, "outer_planes_before_relaxing": "Ti, B₂ at 1.6 Å", "on_the_relaxed_bare_face": "each element's outermost atom lies at a depth of 0.0 Å for Ti and 1.5 Å for B", "bare_work_function_eV": 4.88}, "film": {"formula": "NiSi2", "space_group": "Fm-3m", "lattice_lengths_A": [5.375, 5.375, 5.375], "face": "(110)", "cells_in_the_ending": 1, "outer_planes_before_relaxing": "NiSi₂, NiSi₂ at 1.9 Å", "on_the_relaxed_bare_face": "each element's outermost atom lies at a depth of 0.0 Å for Si and 0.1 Å for Ni", "note": "The lattice lengths are the unstrained crystal's, and the bare levels the strained film's.", "bare_work_function_eV": 4.66}, "fit": "4 cells of NiSi₂(110) on 10 of TiB₂(0001), with [001] along [1-100], in 79.3 Å² and 204 atoms; the film is strained by −0.5% and −2.5% in the plane and +1.5% along its normal", "values": {"work_of_separation_J_per_m2": 4.6, "shortest_distance_across_A": 2.42, "contact_potential_eV": -0.22}, "standard_errors": {}, "definitions": {"work_of_separation_J_per_m2": "The energy to part the interface into two relaxed slabs, with the film still strained.", "shortest_distance_across_A": "The shortest distance between an atom of the substrate and one of the film.", "contact_potential_eV": "The film's work function less the substrate's, on the bare faces that join."}, "search": ["the learned potential PET-MAD, with D3's dispersion, relaxed 32 placings of 2 pairs of endings, and has a work of separation of 4.96 J/m² for this one", "TiB₂ ends, before relaxing and in one cell of its face, in Ti, B₂ at 1.6 Å", "NiSi₂ ends, before relaxing and in one cell of its face, in NiSi₂, NiSi₂ at 1.9 Å"], "other_endings": [], "bonding": "shortest distance across 2.42 Å (Ni–Ti, the film's atom first); contacts within 1.17 times their covalent radii and 0.7 Å of both atoms' shortest: Ni–Ti 7.6 per nm² at 2.42–2.85 Å, Si–Ti 30.3 per nm² at 2.53–3.16 Å", "structure": {"cell_A": [[0.0, 5.242, 0.0], [-15.132, 0.0, 0.0], [0.0, 0.0, 38.4]], "symbols": "B B Ti B B Ti B B Ti B B Ti B B Ti B B Ti B B Ti B B Ti B B Ti B B Ti B B Ti B B Ti B B Ti B B Ti B B Ti B B Ti B B Ti B B Ti B B Ti B B Ti B B Ti B B Ti B B Ti B B Ti B B Ti B B Ti B B Ti B B Ti B B Ti B B Ti B B Ti B B Ti B B Ti B B Ti B B Ti B B Ti B B Ti B B Ti B B Ti B B Ti Ni Si Si Ni Si Si Ni Si Si Ni Si Si Ni Si Si Ni Si Si Ni Si Si Ni Si Si Ni Si Si Ni Si Si Ni Si Si Ni Si Si Ni Si Si Ni Si Si Ni Si Si Ni Si Si Ni Si Si Ni Si Si Ni Si Si Ni Si Si Ni Si Si Ni Si Si Ni Si Si Ni Si Si Ni Si Si Ni Si Si Ni Si Si Ni Si Si", "substrate_atoms": 120, "positions_from_the_learned_potential_A": [[-12.11, 1.74, 6.81], [-10.6, 0.87, 6.81], [-12.11, 5.24, 8.3], [-12.11, 1.75, 9.94], [-10.59, 0.87, 9.94], [-12.11, 0.0, 11.54], [-12.11, 1.75, 13.15], [-10.59, 0.87, 13.15], [-12.09, 5.24, 14.74], [-12.12, 1.75, 16.34], [-10.6, 0.87, 16.38], [-12.15, 0.0, 17.9], [-13.62, 4.37, 6.81], [-12.11, 3.49, 6.81], [-13.62, 2.62, 8.3], [-13.62, 4.37, 9.94], [-12.11, 3.49, 9.94], [-13.62, 2.62, 11.54], [-13.62, 4.37, 13.15], [-12.11, 3.49, 13.15], [-13.61, 2.62, 14.72], [-13.62, 4.37, 16.29], [-12.12, 3.5, 16.34], [-13.73, 2.62, 17.83], [-9.08, 1.74, 6.81], [-7.57, 0.87, 6.81], [-9.08, 5.24, 8.3], [-9.08, 1.75, 9.94], [-7.57, 0.87, 9.94], [-9.08, 0.0, 11.54], [-9.08, 1.75, 13.15], [-7.57, 0.87, 13.15], [-9.07, 5.24, 14.78], [-9.09, 1.74, 16.42], [-7.57, 0.87, 16.42], [-9.11, 0.0, 18.04], [-10.59, 4.37, 6.81], [-9.08, 3.49, 6.81], [-10.59, 2.62, 8.3], [-10.59, 4.37, 9.94], [-9.08, 3.49, 9.94], [-10.59, 2.62, 11.54], [-10.59, 4.37, 13.15], [-9.08, 3.49, 13.15], [-10.59, 2.62, 14.77], [-10.6, 4.37, 16.38], [-9.09, 3.5, 16.42], [-10.69, 2.62, 17.88], [-6.05, 1.74, 6.81], [-4.54, 0.87, 6.81], [-6.05, 5.24, 8.3], [-6.05, 1.75, 9.94], [-4.54, 0.87, 9.94], [-6.05, 0.0, 11.54], [-6.05, 1.75, 13.15], [-4.54, 0.87, 13.15], [-6.06, 5.24, 14.78], [-6.04, 1.74, 16.42], [-4.53, 0.87, 16.38], [-6.02, 5.24, 18.04], [-7.57, 4.37, 6.81], [-6.06, 3.49, 6.81], [-7.57, 2.62, 8.3], [-7.57, 4.37, 9.94], [-6.05, 3.49, 9.94], [-7.57, 2.62, 11.54], [-7.57, 4.37, 13.15], [-6.05, 3.49, 13.15], [-7.57, 2.62, 14.79], [-7.56, 4.37, 16.42], [-6.04, 3.5, 16.42], [-7.57, 2.62, 17.91], [-3.03, 1.74, 6.81], [-1.52, 0.87, 6.81], [-3.03, 5.24, 8.3], [-3.03, 1.75, 9.94], [-1.51, 0.87, 9.94], [-3.03, 0.0, 11.54], [-3.03, 1.75, 13.15], [-1.51, 0.87, 13.15], [-3.04, 0.0, 14.75], [-3.01, 1.75, 16.34], [-1.51, 0.88, 16.3], [-2.97, 0.0, 17.91], [-4.54, 4.37, 6.81], [-3.03, 3.49, 6.81], [-4.54, 2.62, 8.3], [-4.54, 4.37, 9.94], [-3.03, 3.49, 9.94], [-4.54, 2.62, 11.54], [-4.54, 4.37, 13.15], [-3.03, 3.49, 13.15], [-4.55, 2.62, 14.77], [-4.53, 4.37, 16.38], [-3.01, 3.5, 16.34], [-4.43, 2.62, 17.89], [-0.0, 1.74, 6.81], [-13.62, 0.87, 6.81], [-0.0, 5.24, 8.3], [-0.0, 1.75, 9.94], [-13.62, 0.87, 9.94], [0.0, 0.0, 11.54], [-0.0, 1.75, 13.15], [-13.62, 0.87, 13.15], [-15.13, 0.0, 14.71], [-15.13, 1.75, 16.25], [-13.62, 0.88, 16.29], [-15.13, 0.0, 17.73], [-1.51, 4.37, 6.81], [-0.0, 3.49, 6.81], [-1.51, 2.62, 8.3], [-1.51, 4.37, 9.94], [-0.0, 3.49, 9.94], [-1.51, 2.62, 11.54], [-1.51, 4.37, 13.15], [-0.0, 3.49, 13.15], [-1.52, 2.62, 14.72], [-1.51, 4.37, 16.29], [-15.13, 3.5, 16.25], [-1.4, 2.63, 17.83], [-5.67, 2.62, 31.48], [-7.56, 4.01, 31.59], [-7.56, 1.23, 31.59], [-7.57, 5.24, 29.52], [-5.67, 1.31, 29.67], [-5.67, 3.92, 29.67], [-5.67, 2.61, 27.7], [-7.57, 3.92, 27.7], [-7.57, 1.31, 27.7], [-7.57, 5.23, 25.8], [-5.67, 1.31, 25.8], [-5.67, 3.91, 25.8], [-5.68, 2.61, 23.91], [-7.56, 3.93, 23.9], [-7.57, 1.3, 23.91], [-7.57, 5.24, 22.03], [-5.7, 1.33, 21.98], [-5.7, 3.9, 21.98], [-5.77, 2.62, 20.09], [-7.56, 4.04, 20.04], [-7.56, 1.2, 20.05], [-9.45, 2.62, 31.48], [-11.34, 4.01, 31.59], [-11.34, 1.23, 31.59], [-11.35, 5.24, 29.52], [-9.46, 1.31, 29.67], [-9.46, 3.92, 29.67], [-9.46, 2.61, 27.7], [-11.35, 3.92, 27.7], [-11.35, 1.31, 27.7], [-11.35, 5.23, 25.8], [-9.46, 1.31, 25.8], [-9.46, 3.91, 25.8], [-9.46, 2.62, 23.91], [-11.35, 3.92, 23.89], [-11.35, 1.3, 23.89], [-11.29, 5.24, 22.01], [-9.43, 1.33, 21.98], [-9.43, 3.9, 21.98], [-9.36, 2.62, 20.09], [-11.23, 4.01, 20.02], [-11.23, 1.23, 20.03], [-13.24, 2.62, 31.48], [-15.13, 4.01, 31.59], [-15.13, 1.23, 31.59], [-15.13, 5.24, 29.52], [-13.24, 1.31, 29.67], [-13.24, 3.92, 29.67], [-13.24, 2.61, 27.7], [-15.13, 3.92, 27.7], [-0.0, 1.31, 27.7], [-15.13, 5.23, 25.8], [-13.24, 1.31, 25.8], [-13.24, 3.91, 25.8], [-13.25, 2.61, 23.89], [-15.13, 3.94, 23.84], [-0.0, 1.28, 23.84], [-0.0, 5.23, 21.89], [-13.21, 1.3, 21.96], [-13.21, 3.93, 21.96], [-13.05, 2.61, 20.17], [-0.0, 3.9, 19.88], [-15.13, 1.34, 19.88], [-1.89, 2.62, 31.48], [-3.78, 4.01, 31.59], [-3.78, 1.23, 31.59], [-3.78, 5.24, 29.52], [-1.89, 1.31, 29.67], [-1.89, 3.92, 29.67], [-1.89, 2.61, 27.7], [-3.78, 3.92, 27.7], [-3.78, 1.31, 27.7], [-3.78, 5.23, 25.8], [-1.89, 1.31, 25.8], [-1.89, 3.91, 25.8], [-1.89, 2.61, 23.89], [-3.78, 3.92, 23.89], [-3.78, 1.3, 23.89], [-3.84, 5.23, 22.01], [-1.92, 1.3, 21.96], [-1.92, 3.93, 21.96], [-2.08, 2.61, 20.17], [-3.89, 4.0, 20.03], [-3.9, 1.23, 20.03]], "relaxed_positions_A": [[-12.11, 1.74, 6.81], [-10.6, 0.87, 6.81], [-12.11, 5.24, 8.3], [-12.11, 1.75, 9.94], [-10.59, 0.87, 9.94], [-12.11, 0.0, 11.54], [-12.11, 1.75, 13.15], [-10.59, 0.87, 13.15], [-12.09, 5.24, 14.75], [-12.12, 1.75, 16.36], [-10.6, 0.87, 16.4], [-12.15, -0.0, 17.94], [-13.62, 4.37, 6.81], [-12.11, 3.49, 6.81], [-13.62, 2.62, 8.3], [-13.62, 4.37, 9.94], [-12.11, 3.49, 9.94], [-13.62, 2.62, 11.54], [-13.62, 4.37, 13.15], [-12.11, 3.49, 13.15], [-13.61, 2.62, 14.73], [-13.62, 4.37, 16.32], [-12.12, 3.49, 16.36], [-13.7, 2.62, 17.86], [-9.08, 1.74, 6.81], [-7.57, 0.87, 6.81], [-9.08, 5.24, 8.3], [-9.08, 1.75, 9.94], [-7.57, 0.87, 9.94], [-9.08, 0.0, 11.54], [-9.08, 1.75, 13.15], [-7.57, 0.87, 13.15], [-9.08, 5.24, 14.79], [-9.09, 1.74, 16.42], [-7.57, 0.87, 16.44], [-9.11, -0.0, 18.08], [-10.59, 4.37, 6.81], [-9.08, 3.49, 6.81], [-10.59, 2.62, 8.3], [-10.59, 4.37, 9.94], [-9.08, 3.49, 9.94], [-10.59, 2.62, 11.54], [-10.59, 4.37, 13.15], [-9.08, 3.49, 13.15], [-10.59, 2.62, 14.77], [-10.6, 4.37, 16.4], [-9.09, 3.5, 16.42], [-10.66, 2.62, 17.91], [-6.05, 1.74, 6.81], [-4.54, 0.87, 6.81], [-6.05, 5.24, 8.3], [-6.05, 1.75, 9.94], [-4.54, 0.87, 9.94], [-6.05, 0.0, 11.54], [-6.05, 1.75, 13.15], [-4.54, 0.87, 13.15], [-6.06, 5.24, 14.79], [-6.05, 1.74, 16.42], [-4.53, 0.87, 16.4], [-6.02, 5.24, 18.08], [-7.57, 4.37, 6.81], [-6.06, 3.49, 6.81], [-7.57, 2.62, 8.3], [-7.57, 4.37, 9.94], [-6.05, 3.49, 9.94], [-7.57, 2.62, 11.54], [-7.57, 4.37, 13.15], [-6.05, 3.49, 13.15], [-7.57, 2.62, 14.79], [-7.57, 4.37, 16.44], [-6.05, 3.5, 16.42], [-7.57, 2.62, 17.93], [-3.03, 1.74, 6.81], [-1.52, 0.87, 6.81], [-3.03, 5.24, 8.3], [-3.03, 1.75, 9.94], [-1.51, 0.87, 9.94], [-3.03, 0.0, 11.54], [-3.03, 1.75, 13.15], [-1.51, 0.87, 13.15], [-3.04, -0.0, 14.75], [-3.02, 1.75, 16.36], [-1.51, 0.88, 16.32], [-2.99, -0.0, 17.94], [-4.54, 4.37, 6.81], [-3.03, 3.49, 6.81], [-4.54, 2.62, 8.3], [-4.54, 4.37, 9.94], [-3.03, 3.49, 9.94], [-4.54, 2.62, 11.54], [-4.54, 4.37, 13.15], [-3.03, 3.49, 13.15], [-4.54, 2.62, 14.77], [-4.53, 4.37, 16.4], [-3.02, 3.49, 16.36], [-4.47, 2.62, 17.91], [-0.0, 1.74, 6.81], [-13.62, 0.87, 6.81], [-0.0, 5.24, 8.3], [-0.0, 1.75, 9.94], [-13.62, 0.87, 9.94], [0.0, 0.0, 11.54], [0.0, 1.75, 13.15], [-13.62, 0.87, 13.15], [-15.13, -0.0, 14.72], [-15.13, 1.75, 16.28], [-13.62, 0.88, 16.32], [-15.13, -0.0, 17.76], [-1.51, 4.37, 6.81], [-0.0, 3.49, 6.81], [-1.51, 2.62, 8.3], [-1.51, 4.37, 9.94], [-0.0, 3.49, 9.94], [-1.51, 2.62, 11.54], [-1.51, 4.37, 13.15], [0.0, 3.49, 13.15], [-1.52, 2.62, 14.73], [-1.51, 4.37, 16.32], [-15.13, 3.49, 16.28], [-1.43, 2.62, 17.86], [-5.67, 2.62, 31.58], [-7.56, 4.01, 31.68], [-7.56, 1.23, 31.69], [-7.56, 5.24, 29.61], [-5.67, 1.32, 29.76], [-5.67, 3.93, 29.76], [-5.67, 2.62, 27.79], [-7.56, 3.93, 27.79], [-7.57, 1.31, 27.79], [-7.57, 5.24, 25.89], [-5.67, 1.32, 25.89], [-5.67, 3.92, 25.89], [-5.68, 2.62, 24.0], [-7.57, 3.94, 23.98], [-7.57, 1.3, 23.98], [-7.57, 5.24, 22.1], [-5.71, 1.34, 22.04], [-5.71, 3.89, 22.04], [-5.76, 2.62, 20.13], [-7.57, 4.05, 20.07], [-7.57, 1.18, 20.07], [-9.45, 2.62, 31.58], [-11.34, 4.01, 31.68], [-11.34, 1.23, 31.69], [-11.35, 5.24, 29.61], [-9.46, 1.32, 29.76], [-9.46, 3.93, 29.76], [-9.46, 2.62, 27.79], [-11.35, 3.93, 27.79], [-11.35, 1.31, 27.79], [-11.35, 5.24, 25.89], [-9.46, 1.32, 25.89], [-9.46, 3.92, 25.89], [-9.45, 2.62, 24.0], [-11.34, 3.94, 23.96], [-11.34, 1.3, 23.96], [-11.28, 5.24, 22.07], [-9.42, 1.34, 22.04], [-9.42, 3.89, 22.04], [-9.37, 2.62, 20.13], [-11.23, 4.02, 20.06], [-11.23, 1.22, 20.06], [-13.24, 2.62, 31.58], [-15.13, 4.01, 31.68], [-15.13, 1.23, 31.69], [-15.13, 5.24, 29.61], [-13.24, 1.32, 29.76], [-13.24, 3.93, 29.76], [-13.24, 2.62, 27.79], [-15.13, 3.93, 27.79], [0.0, 1.31, 27.79], [-15.13, 5.24, 25.89], [-13.24, 1.32, 25.89], [-13.24, 3.92, 25.89], [-13.24, 2.62, 23.97], [-15.13, 3.96, 23.91], [0.0, 1.28, 23.91], [0.0, 5.24, 21.95], [-13.21, 1.31, 22.01], [-13.21, 3.93, 22.01], [-13.07, 2.62, 20.19], [0.0, 3.91, 19.91], [-15.13, 1.33, 19.91], [-1.89, 2.62, 31.58], [-3.78, 4.01, 31.68], [-3.78, 1.23, 31.69], [-3.78, 5.24, 29.61], [-1.89, 1.32, 29.76], [-1.89, 3.93, 29.76], [-1.89, 2.62, 27.79], [-3.78, 3.93, 27.79], [-3.78, 1.31, 27.79], [-3.78, 5.24, 25.89], [-1.89, 1.32, 25.89], [-1.89, 3.92, 25.89], [-1.89, 2.62, 23.97], [-3.79, 3.94, 23.96], [-3.79, 1.3, 23.96], [-3.85, 5.24, 22.07], [-1.92, 1.31, 22.01], [-1.92, 3.93, 22.01], [-2.06, 2.62, 20.19], [-3.9, 4.02, 20.06], [-3.9, 1.22, 20.06]], "largest_force_eV_per_A": 0.016}, "run_times": ["structure search with the learned potential PET-MAD and D3 (204 atoms): 350 s on 16 vCPUs (Intel Xeon).", "r²SCAN+rVV10 relaxation of a slab in our DFT code, 3 runs (84 to 204 atoms): 105 to 626 s each on 16 vCPUs (AMD EPYC).", "r²SCAN+rVV10 single point of a slab in our DFT code, 3 runs (84 to 204 atoms): 31 to 320 s each on 16 vCPUs (AMD EPYC, Intel Xeon)."]}